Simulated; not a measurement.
{"formula": "ZnSiAs2", "space_group": "I-42d", "property": "thermal expansion", "method": {"name": "the quasi-harmonic approximation to first order (Grüneisen's relation), by finite displacements in r²SCAN", "program": "The DFT code for the forces and stresses, with our own scripts for the phonons and their sums", "known_error": "In our test of r²SCAN on 31 insulators without moments, mostly simple and all bonded in three dimensions, the mean coefficient near 300 K was typically 9% from the measured one, and nine in ten were within 20%, while the seven whose axes were compared, all uniaxial, were typically 1 × 10⁻⁶/K off along an axis and 4 at worst, which a crystal that expands more may exceed."}, "notes": ["The phonons are frozen waves at 3 special wavevectors, in supercells of up to 32 atoms, with the crystal pulled and pushed by up to 0.8%.", "The modes and the stiffness are kept as at 0 K, so above 300 K a real crystal's coefficient usually rises further than these do.", "The full quasi-harmonic approximation, which lets the crystal soften as it swells and here, as a simplification, takes each frequency as a straight line in the strain, tends to overshoot in insulators.", "The listed modes are at the volume of 0 K, and their Grüneisen parameters are for pressure from all sides. A single mode's is less sure than a group's, above all at a low frequency.", "Left out are defects, melting and other changes of phase, and any anharmonicity beyond the modes' shift with strain.", "A mean coefficient is over the directions, and at one temperature unless a range is named. The bulk moduli are Reuss's bound. Those at 0 and 300 K are the static lattice's at those temperatures' volumes, so they have only the softening that comes from swelling. The modes are grouped by frequency, and their Grüneisen parameters are weighted by heat capacity. Those, the thermal pressures and any compliances are at the volume of 0 K with zero-point motion, and the mean coefficient is the thermal pressure over three times the modulus there.", "Wavevectors q are in the reciprocal axes of the conventional cell.", "The remaining notes are on the crystal's structure and ground state.", "The gap in r²SCAN is typically 20 to 30% too narrow, by our tests."], "values": {"mean_linear_expansion_at_300_K_1e-6_per_K": 6.5, "expansion_by_axis_at_300_K_1e-6_per_K": {"a": 7.7, "b": 7.7, "c": 4.1}, "thermal_pressure_by_axis_at_300_K_MPa_per_K": {"a": 1.6, "b": 1.6, "c": 1.3}, "compliances_at_0_K_per_TPa": {"S11 + S12": 8.26, "S13": -3.84, "S33": 12.0}, "mean_linear_expansion_by_temperature_1e-6_per_K": {"100 K": 2.7, "200 K": 5.5, "300 K": 6.5, "400 K": 7.0, "500 K": 7.2, "700 K": 7.4, "1000 K": 7.5, "1300 K": 7.5}, "mean_linear_expansion_from_300_to_1000_K_1e-6_per_K": 7.3, "fully_quasi_harmonic_expansion_at_300_K_1e-6_per_K": 6.7, "mean_gruneisen_parameter_at_300_K": 0.86, "mean_frequency_by_third_of_the_modes_cm-1": {"lowest": 91, "middle": 202, "highest": 350}, "gruneisen_parameter_by_third_of_the_modes": {"lowest": 0.0, "middle": 1.4, "highest": 1.3}, "part_of_mean_expansion_by_third_of_the_modes_1e-6_per_K": {"lowest": 0.1, "middle": 3.5, "highest": 2.9}, "thermal_pressure_at_300_K_MPa_per_K": 1.5, "zero_point_swelling_percent_of_volume": 0.44, "volume_at_300_K_Å3_per_atom": 21.63, "density_at_300_K_g_per_cm3": 4.67, "static_bulk_modulus_GPa": 77, "bulk_modulus_at_0_K_GPa": 76, "bulk_modulus_at_300_K_GPa": 75, "heat_capacity_at_constant_pressure_at_300_K_J_per_K_mol_atoms": 22.6, "specific_heat_at_300_K_J_per_g_K": 0.371, "calculated_wavevectors": [{"at": "q = (1/4, 0, 1/4)", "percent_of_zone": 25.0, "modes_as_cm-1_and_gruneisen_parameter": [[46, 0.1], [55, 0.4], [82, 0.4], [86, 0.2], [88, -0.2], [109, 0.2], [111, 0.1], [130, 0.1], [134, 0.2], [180, 1.3], [193, 1.25], [206, 1.46], [214, 1.47], [219, 1.54], [232, 1.51], [232, 1.59], [238, 1.47], [241, 1.48], [371, 1.36], [375, 1.39], [379, 1.31], [383, 1.24], [396, 1.14], [408, 1.08]]}, {"at": "q = (1/4, 0, 3/4)", "percent_of_zone": 25.0, "modes_as_cm-1_and_gruneisen_parameter": [[64, 0.0], [77, 0.0], [81, -0.3], [89, 0.0], [92, -0.1], [102, -0.1], [116, 0.0], [120, 0.0], [137, 0.9], [176, 1.04], [186, 1.41], [204, 1.48], [208, 1.63], [223, 1.7], [232, 1.49], [234, 1.57], [237, 1.48], [241, 1.49], [372, 1.42], [374, 1.37], [383, 1.25], [385, 1.25], [406, 1.1], [413, 1.04]]}, {"at": "q = (1/2, 1/4, 1/4)", "percent_of_zone": 50.0, "modes_as_cm-1_and_gruneisen_parameter": [[69, -0.5], [74, -0.2], [79, -0.2], [85, 0.1], [92, 0.2], [100, 0.1], [111, 0.2], [129, 0.3], [155, 1.2], [179, 1.17], [190, 1.16], [195, 1.08], [214, 1.66], [222, 1.63], [229, 1.5], [233, 1.55], [238, 1.47], [241, 1.56], [376, 1.34], [376, 1.32], [382, 1.3], [391, 1.21], [392, 1.21], [405, 1.09]]}]}, "measured": ["Measured: density 4.7 g/cm³ (chalcopyrite).", "Measured: density 4.72 g/cm³ (X-ray)."], "structure": {"cell": {"a": 5.606, "c": 10.926}, "sites": [["Zn", "4a", 0, 0, 0], ["Si", "4b", 0, 0, 0.5], ["As", "8d", 0.2628, 0.25, 0.125]], "relaxed_in": "r²SCAN", "starting_structure": "a calculated one from the Materials Project"}, "ground_state": {"method": "r²SCAN", "program": "dft", "energy_above_hull_meV_per_atom": 0, "magnetic_order": "none"}, "notes_on_the_results": {"notes": ["As a check, another set that samples the zone more coarsely (3 special wavevectors, in supercells of up to 32 atoms) gives a mean coefficient of 6.5 × 10⁻⁶/K and a mean Grüneisen parameter of 0.85. Along an axis the two sets' coefficients differ by up to 0.6 × 10⁻⁶/K. Both sets were chosen by the learned potentials PET-OMAD and PET-MAD, which give 5.8 and 7.3 × 10⁻⁶/K for the mean coefficient, on structures that the potentials relaxed and DFT didn't.", "In the coarser set of wavevectors, the Grüneisen parameters of the groups of modes differ by up to 0.04, and their mean frequencies by up to 1%.", "Modes with a negative Grüneisen parameter cancel 3% of what the rest adds to the mean coefficient. In the coarser set that share is 6%.", "In DFT the crystal has no imaginary mode at the wavevectors that were calculated for these numbers, near the volume that zero-point motion gives it. It is stable throughout the zone in the learned potentials PET-OMAD, PET-MAD and PET-OMat, on structures that the potentials relaxed and DFT didn't.", "A separate calculation of its harmonic spectrum, by frozen waves, found no imaginary mode at its own wavevectors."]}, "run_times": {"this_property": ["The learned potential PET-OMAD, relaxation, and quasi-harmonic phonons in supercells (8-atom unit cell): 2.3 min on 4 vCPUs (AMD EPYC).", "The learned potential PET-MAD, relaxation, and quasi-harmonic phonons in supercells (8-atom unit cell): 3.2 min on 4 vCPUs (AMD EPYC).", "The learned potential PET-OMat, relaxation, and quasi-harmonic phonons in supercells (8-atom unit cell): 2.4 min on 4 vCPUs (AMD EPYC).", "r²SCAN single point, 12 runs (8 atoms, 147 k-points): 11 to 14 s each on 4 vCPUs, summing to 2.5 min.", "r²SCAN single point, 252 runs (32 atoms): from 27 s (32 k-points, 525 eV cutoff) to 2.0 min (45 k-points) on 16 vCPUs, summing to 2.9 h.", "Together these used 46 vCPU-hours."]}}